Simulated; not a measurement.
{"formula": "Be3Mn4Si3O12S", "space_group": "P-43n", "property": "the elastic constants, and the bulk, shear and Young's moduli, in a hybrid", "method": {"name": "small strains in a hybrid, starting from the crystal as relaxed in PBE0", "program": "dft", "run_in": "PBE0", "as_run": ["The DFT code strained the relaxed crystal in PBE0. Its stresses aren't corrected for its coarse k-mesh, since we make no such correction for a magnetic insulator."], "in_general": "The crystal is strained slightly along each independent direction, in the hybrid that relaxed it and its own magnetic order. Each cell's atoms are relaxed on a coarse k-mesh, and r²SCAN's change of stress on a fine one corrects for that, except in a magnetic or correlated insulator, or where a strain nearly closes r²SCAN's gap. The moduli are Hill's means at 0 K. The DFT code relaxes the crystal and each strained cell's atoms, and gives the stresses. Our own scripts combine them and fit the constants."}, "notes": ["The DFT code strained the relaxed crystal in PBE0. Its stresses aren't corrected for its coarse k-mesh, since we make no such correction for a magnetic insulator."], "values": {"bulk_modulus_in_GPa": 122, "shear_modulus_in_GPa": 49, "Young's_modulus_in_GPa": 129}, "structure": {"cell": {"a": 8.281}, "sites": [["Be", "6c", 0.25, 0.5, 0], ["Mn", "8e", 0.1704, 0.1704, 0.1704], ["Si", "6d", 0.25, 0, 0.5], ["O", "24i", 0.0836, 0.3593, 0.6412], ["S", "2a", 0, 0, 0]], "relaxed_in": "PBE0", "starting_structure": "a calculated one from the Materials Project"}, "notes_on_the_results": {"notes": ["Elastic constants in GPa (atoms relaxed under strains of about 1%, averaged over magnetic domains): C₁₁ = 175, C₁₂ = 95.9, C₄₄ = 56.3.", "A polycrystal, by Hill's mean: bulk modulus 122 GPa, shear modulus 48.9 GPa, Young's modulus 129 GPa, Poisson's ratio 0.32."]}, "run_times": {"this_calculation": ["PBE0 relaxation in a fixed cell for the elastic constants, 5 runs (46 atoms, 8 k-points, spin-polarised): from 1.9 min to 3.2 min (both of those: 5 steps) on 16 vCPUs, summing to 13 min."]}}